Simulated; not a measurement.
{"formula": "Fr2RbCrF6", "space_group": "Fm-3m", "property": "orbital make-up of the electronic states", "method": {"name": "r²SCAN+U (U = 1 eV on Cr), with Löwdin's projections of the states", "program": "our DFT code", "known_error": "In our tests on eleven compounds of Cr to Ni, VASP's U, which acts on other orbitals than our DFT code's, gave the d states 1 to 9 points more of the valence edge, in one made the lowest empty state another band's, and moved the d states' centre up by up to 0.4 eV and the anion's p down by up to 0.6 in the five where those were compared, while another choice of orbitals often changes a share by 10 to 60% of itself."}, "notes": ["Our DFT code projects the states on free atoms' orbitals, made orthogonal by Löwdin's method, and our own script averages over energy, so counts and shares are approximate.", "A shell's centre is the mean energy of the middle 80% of its filled states, over all its element's atoms, and its marks are the means around their 10% and 90% points. Its count includes its share of the bonds, so a formally empty shell has one too.", "What a shell has below the lowest energy that is counted, as in the 2s bands of N, O and F, is left out, so its count can be short.", "Energies are from the valence-band top, and states are counted down to −12 eV, or −17 for Rb 4p. A shell may have gaps between its marks, so its centre is a mean and needn't be a level. Weight in a distant band can pull a mark far out, and the centre too.", "The U lowers the filled states of the shell that it acts on and raises the empty ones, so these figures depend on its size.", "The shares of the highest filled and the lowest empty state are means over any states that are degenerate with them. Those within 0.3 eV can differ, since a flatter band nearby can outweigh that state.", "The rest of the states lies in shells that aren't named, such as most elements' outer s, or in no orbital, as between the atoms. Most metals' empty p shells aren't projected on, so their neighbours' counts and shares take in part of that weight.", "These states are calculated without spin–orbit coupling, which would split Rb 4p.", "The remaining notes are on the crystal's structure and ground state.", "Nearly all the compounds of Fr from which the hull is built are copies of like elements' compounds, so a missing competing phase is likelier than usual.", "In our tests on five chlorides and bromides, the gap in r²SCAN with a U was up to 1.5 eV too narrow. We have tested no fluoride, whose gap may be several eV too narrow.", "r²SCAN+U can choose the wrong magnetic order, or give one to a crystal that really has none."], "caution": "The crystal's structure or ground state is in some doubt; see the notes after the results.", "values": {"filled_shells": {"Rb 4p": {"electrons_per_atom": 6.0, "centre_eV": -9.24, "lower_mark_eV": -9.3, "upper_mark_eV": -8.5}, "Cr 3d": {"electrons_per_atom": 3.9, "centre_eV": -1.88, "lower_mark_eV": -4.6, "upper_mark_eV": 0.0}, "F 2p": {"electrons_per_atom": 5.7, "centre_eV": -3.25, "lower_mark_eV": -4.6, "upper_mark_eV": -2.4}}, "shares_within_0.3_eV_of_the_valence_band_top_percent": {"Cr 3d": 69, "F 2p": 27, "the rest": 4}, "shares_within_0.3_eV_of_the_conduction_band_bottom_percent": {"Cr 3d": 73, "F 2p": 19, "the rest": 7}, "shares_of_the_highest_filled_state_percent": {"Cr 3d": 66, "F 2p": 29, "the rest": 4}, "shares_of_the_lowest_empty_state_percent": {"Cr 3d": 73, "F 2p": 16, "the rest": 11}, "other_spins_edge_below_the_valence_band_top_eV": 2.3, "other_spins_edge_above_the_conduction_band_bottom_eV": 0.81, "top_and_bottom_have_opposite_spins": false}, "structure": {"cell": {"a": 9.26}, "sites": [["Fr", "8c", 0.25, 0.25, 0.25], ["Rb", "4a", 0, 0, 0], ["Cr", "4b", 0.5, 0.5, 0.5], ["F", "24e", 0.2922, 0, 0]], "relaxed_in": "r²SCAN+U (U = 1 eV on Cr)", "starting_structure": "a guess, made by putting other elements into another crystal's structure, with its cell estimated from like compounds, by learned potentials and a fit to DFT's volumes"}, "ground_state": {"method": "r²SCAN+U", "program": "our DFT code", "energy_above_hull_meV_per_atom": 0, "magnetic_order": "ferromagnetic", "kind_of_order_is_decided_in_this_method": false}, "notes_on_the_results": {"notes": ["The highest energy at which Rb 4p holds most of the states is −9.17 eV, and the next band begins 2.70 eV above that.", "The remaining notes are on the crystal's structure and ground state.", "The magnetic order is undecided, since the lowest states are too close to rank with confidence."]}, "run_times": {"this_property": ["Our DFT code, r²SCAN+U single point with density of states (10 atoms, 5×5×5 k-mesh, 11×11×11 k-mesh for the density of states, spin-polarised): 24 s on 16 vCPUs (Intel Xeon)."]}}